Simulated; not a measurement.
{"formula": "Rb2Mo2O7", "space_group": "P-1", "property": "relaxed structure and formation energy", "method": {"name": "r²SCAN", "program": "dft", "known_error": "On oxides and halides in our tests, it missed measured formation enthalpies by 0.07 eV per atom and volumes by 1% on average. Its competing phases and elements may have used any of our builds. Put on one zero, their energies agreed within 0.13 meV per atom in nine of ten, but about one magnetic run in fifty ended in another state."}, "notes": ["A learned potential took the relaxation's first steps, and DFT finished it. No distortion of lower symmetry was looked for, except any that an order of spins or orbitals brings, so the crystal may be unstable against one.", "The hull is built from a list of measured and predicted phases of these elements, in the same method. Most of those were relaxed by a learned potential and then loosely by DFT, which in a few left the potential's cell as it was.", "In our tests the cohesive energies of 22 transition metals missed by 0.4 eV per atom on average, and a compound carries its elements' errors in proportion.", "A label such as Rb1 counts that element's sites, in the structure's order.", "The formation energy is relative to bcc Rb, bcc Mo and O₂ molecules.", "In a wide-gap oxide of Ti, V, Nb, Ta, Mo or W, the gap in r²SCAN is typically 0 to 15% below the measured edge of absorption, by our tests."], "values": {"formation_energy_eV_per_atom": -2.245, "energy_above_hull_meV_per_atom": 0, "cohesive_energy_eV_per_atom": 5.21, "band_gap_eV": 3.87, "gap_is_direct": true, "least_direct_gap_eV": 3.87, "density_g_per_cm3": 4.08, "volume_Å3_per_atom": 17.55, "magnetic_order": "none", "dimensions_of_bonding": 3, "is_polar": false, "nearest_neighbours_Å": {"Mo–O": 1.73, "Rb–O": 2.77}, "neighbours": {"Rb1": "9 O at 2.77 to 3.43 Å [1 more O at 3.62 Å]", "Rb2": "9 O at 2.81 to 3.45 Å", "Mo1": "4 O at 1.74 to 1.84 Å [MoO₄ tetrahedron]", "Mo2": "6 O (3 at 1.73 to 1.82 and 3 at 2.06 to 2.27 Å) [MoO₆ octahedron, uneven bonds, angles 76 to 104°]", "O1": "1 Mo at 1.74 Å and 2 Rb at 2.81 and 2.91 Å", "O2": "1 Mo at 1.73 Å and 4 Rb at 3.15 to 3.43 Å", "O3 and O4": "1 Mo at 1.74 to 1.75 Å and 3 Rb at 2.81 to 3.12 Å", "O5": "2 Mo at 1.84 and 2.06 Å (125° apart) and 2 Rb at 2.95 and 3.27 Å", "O6": "2 Mo at 1.76 and 2.27 Å (140° apart) and 1 Rb at 2.77 Å", "O7": "2 Mo at 1.82 and 2.23 Å (104° apart) and 3 Rb (1 at 2.87, 1 at 3.14 and 1 at 3.45 Å)"}, "shortest_distances_of_other_pairs_Å": {"Mo–Mo": 3.19, "Rb–Rb": 3.77, "Rb–Mo": 3.8}, "lowest_mixture_of_other_formulas": [{"formula": "Rb4Mo5O17", "space_group": "P-1", "share_of_atoms": 0.788, "formation_energy_eV_per_atom": -2.223, "structure_is_by_analogy": true}, {"formula": "Rb2MoO4", "space_group": "C2/m", "share_of_atoms": 0.212, "formation_energy_eV_per_atom": -2.275, "structure_is_from": "the Materials Project"}], "energy_above_that_mixture_meV_per_atom": -11}, "measured": ["Measured on Rb2Mo2O7 (Ama2): volume 17.76 Å³/atom (293 K, diffraction)."], "structure": {"cell": {"a": 7.329, "b": 7.367, "c": 7.75, "alpha": 81.34, "beta": 68.96, "gamma": 86.76}, "sites": [["Rb", "2i", 0.1769, 0.3241, 0.3522], ["Rb", "2i", 0.2607, 0.8793, 0.0579], ["Mo", "2i", 0.2668, 0.4103, 0.7927], ["Mo", "2i", 0.336, 0.8483, 0.5458], ["O", "2i", 0.0173, 0.4025, 0.8343], ["O", "2i", 0.1347, 0.9542, 0.6914], ["O", "2i", 0.2315, 0.7099, 0.443], ["O", "2i", 0.3263, 0.2794, 0.9725], ["O", "2i", 0.3495, 0.6487, 0.7579], ["O", "2i", 0.3871, 0.3116, 0.5881], ["O", "2i", 0.4517, 0.0311, 0.3576]], "relaxed_in": "r²SCAN", "before_relaxation": {"source": "a guess, made by putting other elements into another crystal's structure, and relaxing or resizing it with learned potentials", "space_group": "P-1", "cell": {"a": 7.272, "b": 7.389, "c": 7.819, "alpha": 81.43, "beta": 69.05, "gamma": 86.86}, "sites": [["Rb", "2i", 0.1782, 0.3215, 0.3435], ["Rb", "2i", 0.2611, 0.8775, 0.0514], ["Mo", "2i", 0.2692, 0.4065, 0.7892], ["Mo", "2i", 0.3402, 0.8444, 0.5432], ["O", "2i", 0.0162, 0.4019, 0.8378], ["O", "2i", 0.1375, 0.9435, 0.6951], ["O", "2i", 0.2339, 0.707, 0.441], ["O", "2i", 0.3324, 0.2741, 0.9645], ["O", "2i", 0.3558, 0.6418, 0.754], ["O", "2i", 0.3823, 0.3088, 0.584], ["O", "2i", 0.4494, 0.0301, 0.359]]}}, "notes_on_the_results": {"notes": ["Through its 4 O, Mo1 shares corners with 2 Mo (Mo–O–Mo 125 to 140°). Through its 6 O, Mo2 shares an edge with 1 Mo, and corners with 2 Mo (Mo–O–Mo 125 to 140°). That count leaves out Rb.", "Another structure of this formula, a measured one (COD 2015445) in space group Ama2, lies 6 meV per atom above the crystal.", "The relaxed crystal is itself among the listed phases, one built by analogy with a form of K₂Mo₂O₇.", "No moments survive from a start with parallel spins.", "The band gap is direct, at the zone-boundary point k = (0.5, 0.5, 0.5). The conduction bands are as low at a point near k = (0.52, 0.35, 0.39), to within 0.01 eV. Here k is in the reciprocal axes of the conventional cell."]}, "run_times": {"relaxation_and_ground_state": ["The learned potential PET-MAD, first guess at the structure, which DFT may not use (22 atoms): 20 s on 4 vCPUs (AMD EPYC).", "r²SCAN single point, 2 runs (22 atoms): 15 s (36 k-points, spin-polarised) and 19 s (120 k-points) on 16 vCPUs (Intel Xeon).", "r²SCAN relaxation (22 atoms, 36 k-points, 7 steps): 13 s on 16 vCPUs (Intel Xeon).", "r²SCAN single point with band energies, 3 runs (22 atoms, 36 k-points): from 8 s (bands at 15 k-points) to 18 s (bands at 126 k-points) on 16 vCPUs (Intel Xeon), summing to 38 s.", "Together these used 24 vCPU-minutes."]}}